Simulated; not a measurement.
{"title": "On LaF₃(0001), TiCl₄ hands one Cl to one La atom that has 2 already, and leaves with one of the surface's halogen atoms", "sort": "barrier of a ligand exchange", "process": "A model of a step in thermal atomic layer etching. Materials and reagents are varied systematically, so this pair needn't be a known or workable etch.", "equation": "F* + TiCl₄ → Cl* + TiFCl₃", "notation": "A star marks what is bound to the surface. Each gas is the one written molecule, though some would condense or form dimers, as those of Al and Ga do strongly.", "surface": "LaF₃(0001). The reacting atom is one of the top La atoms, chosen for its low coordination. Before any exchange it has 9 F as neighbours, of which no F is terminal. Only paths that hand the ligand to that atom were searched. It already carries 2 Cl in place of as many of the surface's F, in the lowest form that a search with the potential and DFT's relaxations found.", "series": [{"series": "On fluorides and fluorinated surfaces, TiCl₄ hands one Cl to a metal atom that has 2 already, and leaves with one of the surface's halogen atoms", "what_changes": "the surface", "here": "LaF₃(0001)"}, {"series": "On LaF₃(0001), a reagent hands one Cl to one La atom that has 2 already, and leaves with one of the surface's halogen atoms", "what_changes": "the reagent", "here": "TiCl₄"}, {"series": "On LaF₃(0001), TiCl₄ hands one Cl after another to one La atom", "what_changes": "the number that the atom has already", "here": 2}], "method": {"slab": "The slab was cut from the crystal, at r²SCAN+rVV10's lattice, as a stoichiometric and nonpolar one whose ending the learned potential PET-MAD chose. Both its sides were relaxed in r²SCAN+rVV10 before its lowest atoms were held. For this record DFT relaxed all but the 24 held atoms of the slab's 108 (La₂₇Cl₂F₇₉), in a periodic cell of 12.39 by 12.39 Å at 60° (1.33 nm²) that is 27.5 Å high.", "dft": "Plane-wave PAW DFT, with a cutoff of 570 eV (around which the plane waves fade out), the Γ point alone, Gaussian smearing of 0.02 eV and a dipole correction. Each gas is one molecule in a box, at the same cutoff. Structures were converged on r²SCAN+rVV10's own forces, to 0.03 eV/Å unless a doubt says otherwise, by our optimiser, in which a learned potential only chooses the next point. Each energy is then a single point with a search for lower electronic states, magnetic ones included. The values in HSE06-D3(BJ), rev-vdW-DF2, RPBE and ωB97M-V are such single points on r²SCAN+rVV10's structures, and not those methods' own minima or saddles. RPBE has no dispersion term, so can put a state that dispersion binds, as it does a large adsorbed molecule, far too high.", "search": "Paths were searched with the potential PET-MAD (PET-MAD-S 1.6, learned from r²SCAN without spin), with D3(BJ) added. From 64 choices of reacting atoms it relaxed 199 poses with the bonds half made, tried to climb from 24 of them to saddles, and drove the bonds from 20 other starts, and found 21 paths, repeats included. The choices were of these sorts: Ti goes to a bridging F of the same La atom; Ti goes to a bridging F that isn't bonded to that La atom. 3 of the lowest paths were then tried in DFT. The record gives one that runs downhill from the gas if there is one, and otherwise the lowest, preferring those without side reactions. Each saddle has a negative curvature in DFT, and was followed down on both sides. A lower path, or another reaction altogether, may exist. Any barrier between the gas and the path's start wasn't searched for in DFT. Where a path's products lie above its saddle, it was ranked mostly by their energy in the potential. The potential also searched for deeper bound states, from about 30 starts in which the ligand had already passed. In r²SCAN+rVV10, none had a rise to the products over 0.1 eV above the path's largest.", "zero_point_terms": "They are harmonic, from the vibrations of 8 atoms at and around the reacting bonds, with all the others held.", "warnings": "The optimiser's points go through the program's interface for dynamics, which can warn of a trajectory's energy whenever the search jumps to an unrelated structure. A real change of electronic state at a given structure shows against its single point, and is then listed as a doubt."}, "known_errors": ["This sort missed our check against the temperatures at which chlorosilanes begin to exchange Cl for F on fluoride powders, which tests only an order. Over 14 cases, the path's highest point over the free reagent in r²SCAN+rVV10 put 16 of 22 like pairs (73%) in the measured order, where the mark was 75% and chance gives 50%. No other reagent or sort of surface was tested. Si(CH₃)₄, which doesn't react, lay above SiCl₄ on 5 of the 5 fluorides that have both values, where the mark was 5 of 6. No single step's measured barrier was found.", "A search with twice the effort and another seed led DFT to a highest saddle or a product over 0.1 eV lower in 8 of 28 repeated cases (by up to 1.19 eV), and to another sort of outcome in 3. On bare oxides alone, it found a lower one in 4 of 7. A finer k-mesh changed 14 cases' energies by 0.003 eV on average (0.4% of their mean size), and by at most 0.01.", "Molecules and crystals passed our check of the changes between like cases, against measured or tabulated enthalpies, which include the vibrations that these energies lack. r²SCAN+rVV10's mean errors, with their shares of the enthalpies' mean size, were 0.17 eV (5%) for 19 sublimations of halides, 0.10 eV (9%) for 13 gaseous dimers and adducts, 0.31 eV (33%) for 9 gas reactions that each exchange two to four F for Cl (half of it from InF₃ alone) and 0.33 eV (35%) for 4 reactions that form gaseous acetylacetonates. In the first two groups its values mostly lie above the enthalpies. On r²SCAN+rVV10's structures the four shares were 4, 8, 50 and 52% in HSE06-D3(BJ); 11, 10, 39 and 46% in rev-vdW-DF2; 43, 42, 41 and 53% in RPBE; 4, 5, 35 and 24% in ωB97M-V.", "Energies are electronic ones, extrapolated to no smearing, with no zero-point, thermal or entropy terms and no spin–orbit coupling. They hold for this slab and coverage, and the slab's size wasn't varied for this case."], "doubts": ["Some of these results are doubtful; see the notes after them."], "reacting_bonds": {"site_and_mechanism": "Ti goes to a bridging F of the same La atom", "bonds_to_form": ["Cl113–La27", "Ti109–F97"], "bonds_to_break": ["Ti109–Cl113"], "bonds_free_to_break_or_stay": ["F97–La14", "F97–La27"]}, "outcome": "One saddle was found on the path. The step's largest rise is from the path's end to the products apart.", "values": [{"quantity": "barrier", "definition": "The energy of the saddle less that of the adsorbed complex. The path itself starts 0.25 eV above the latter, and no barrier between those two was calculated.", "eV": {"r²SCAN+rVV10": 0.32, "HSE06-D3(BJ)": 0.26, "rev-vdW-DF2": 0.23, "RPBE": -0.15, "ωB97M-V": 0.26}, "agreement": "The slab's 4 methods with dispersion span 0.09 eV, or 28% of r²SCAN+rVV10's value. RPBE, without dispersion, has the opposite sign to r²SCAN+rVV10.", "zero_point_term_to_add_eV": {"r²SCAN+rVV10": 0.0}}, {"quantity": "saddle's energy from the gas", "definition": "The energy of the saddle less that of the reactants apart. It's negative where the saddle lies below the gas's level.", "eV": {"r²SCAN+rVV10": -0.94, "HSE06-D3(BJ)": -1.15, "rev-vdW-DF2": -0.72, "RPBE": 0.14, "ωB97M-V": -1.04}, "agreement": "The slab's 4 methods with dispersion agree on the sign, and span 0.43 eV, or 46% of r²SCAN+rVV10's value. RPBE, without dispersion, has the opposite sign to r²SCAN+rVV10.", "zero_point_term_to_add_eV": {"r²SCAN+rVV10": 0.02}}, {"quantity": "reverse barrier", "definition": "The energy of the saddle less that of the path's end.", "eV": {"r²SCAN+rVV10": 0.7, "HSE06-D3(BJ)": 0.67, "rev-vdW-DF2": 0.55, "RPBE": 0.13, "ωB97M-V": 0.71}, "agreement": "The slab's 4 methods with dispersion span 0.16 eV, or 23% of r²SCAN+rVV10's value.", "zero_point_term_to_add_eV": {"r²SCAN+rVV10": -0.01}}, {"quantity": "largest rise", "definition": "Each method's own largest rise from one state to a later one, between the reactants and the products, among the states that it calculated. In r²SCAN+rVV10 it's from the path's end to the products apart.", "eV": {"r²SCAN+rVV10": 1.38, "HSE06-D3(BJ)": 1.48, "rev-vdW-DF2": 1.06, "RPBE": 0.29, "ωB97M-V": 1.4}, "agreement": "The slab's 4 methods with dispersion span 0.42 eV, or 30% of r²SCAN+rVV10's value.", "zero_point_term_to_add_eV": {"r²SCAN+rVV10": -0.03}}, {"quantity": "adsorption energy", "definition": "The energy of the adsorbed complex less that of the reactants apart. It's negative where the gas binds. That state is a chemically bound adduct, with Ti109–F91 formed. Only places near the reacting sites were searched.", "eV": {"r²SCAN+rVV10": -1.26, "HSE06-D3(BJ)": -1.41, "rev-vdW-DF2": -0.95, "RPBE": 0.29, "ωB97M-V": -1.3}, "agreement": "The slab's 4 methods with dispersion agree on the sign, and span 0.46 eV, or 37% of r²SCAN+rVV10's value. RPBE, without dispersion, has the opposite sign to r²SCAN+rVV10.", "zero_point_term_to_add_eV": {"r²SCAN+rVV10": 0.03}}, {"quantity": "reaction energy", "definition": "The energy of the products apart less that of the reactants apart. It's negative where the step releases energy. The surface after was relaxed from this path's end, and may not be in its lowest form.", "eV": {"r²SCAN+rVV10": -0.26, "HSE06-D3(BJ)": -0.35, "rev-vdW-DF2": -0.21, "RPBE": -0.09, "ωB97M-V": -0.35}, "agreement": "The slab's 4 methods with dispersion agree on the sign, and span 0.14 eV, or 54% of r²SCAN+rVV10's value. RPBE, without dispersion, has the same sign as r²SCAN+rVV10.", "zero_point_term_to_add_eV": {"r²SCAN+rVV10": 0.01}}, {"quantity": "reaction energy before anything leaves", "definition": "The energy of the path's end less that of the reactants apart.", "eV": {"r²SCAN+rVV10": -1.64, "HSE06-D3(BJ)": -1.82, "rev-vdW-DF2": -1.27, "RPBE": 0.02, "ωB97M-V": -1.75}, "agreement": "The slab's 4 methods with dispersion agree on the sign, and span 0.55 eV, or 34% of r²SCAN+rVV10's value.", "zero_point_term_to_add_eV": {"r²SCAN+rVV10": 0.04}}, {"quantity": "desorption energy of what leaves", "definition": "The energy of the products apart less that of the path's end. It includes the surface's relaxation afterwards, and no barrier to it was searched for.", "eV": {"r²SCAN+rVV10": 1.38, "HSE06-D3(BJ)": 1.48, "rev-vdW-DF2": 1.06, "RPBE": -0.1, "ωB97M-V": 1.4}, "agreement": "The slab's 4 methods with dispersion agree on the sign, and span 0.42 eV, or 30% of r²SCAN+rVV10's value. RPBE, without dispersion, has the opposite sign to r²SCAN+rVV10.", "zero_point_term_to_add_eV": {"r²SCAN+rVV10": -0.03}}, {"quantity": "reaction energy once the surface has settled", "definition": "The same equation's energy, with the surface after in the lowest form that a separate search found for the ligand on that atom. It was relaxed by DFT, at a cutoff of 570 eV throughout, and no path to it was calculated. This record's doubts don't cover that form.", "eV": {"r²SCAN+rVV10": -0.33, "rev-vdW-DF2": -0.28, "RPBE": -0.15, "HSE06-D3(BJ)": -0.41, "ωB97M-V": -0.42}, "agreement": "The slab's 4 methods with dispersion agree on the sign, and span 0.14 eV, or 42% of r²SCAN+rVV10's value. RPBE, without dispersion, has the same sign as r²SCAN+rVV10."}], "rate_constants": {"about": "log₁₀ of rates in s⁻¹ over one saddle at one site, by harmonic transition-state theory. Each takes its method's energies, and r²SCAN+rVV10's quantum vibrations of the atoms that the zero-point terms cover, with those under 50 cm⁻¹ raised to that. The spread is that of the methods with dispersion. It isn't the whole error, since tunnelling, other paths, anharmonic motion and the other atoms' entropy are left out. None is given where a barrier is too low for the theory, or from a molecule that the method binds by under 3kT. They haven't been checked against measurements, and aren't rates of growth or etching.", "tables": [{"of": "From the adsorbed complex over the saddle. The molecule can desorb instead, so this doesn't rank gases by how readily they react. The products lie above this saddle, so the whole step can be far slower.", "rates": [{"celsius": 150, "log10_per_second": {"r²SCAN+rVV10": 9.2, "HSE06-D3(BJ)": 9.9, "rev-vdW-DF2": 10.3, "RPBE": null, "ωB97M-V": 9.9}, "spread_in_decades": 1.1}, {"celsius": 250, "log10_per_second": {"r²SCAN+rVV10": 9.9, "HSE06-D3(BJ)": 10.5, "rev-vdW-DF2": 10.8, "RPBE": null, "ωB97M-V": 10.5}, "spread_in_decades": 0.9}, {"celsius": 350, "log10_per_second": {"r²SCAN+rVV10": 10.4, "HSE06-D3(BJ)": 10.9, "rev-vdW-DF2": 11.2, "RPBE": null, "ωB97M-V": 10.9}, "spread_in_decades": 0.8}]}, {"of": "Backwards from the path's end over the saddle. The molecule can desorb instead, so this doesn't rank gases by how readily they react.", "rates": [{"celsius": 150, "log10_per_second": {"r²SCAN+rVV10": 4.7, "HSE06-D3(BJ)": 5.1, "rev-vdW-DF2": 6.5, "RPBE": null, "ωB97M-V": 4.7}, "spread_in_decades": 1.8}, {"celsius": 250, "log10_per_second": {"r²SCAN+rVV10": 6.3, "HSE06-D3(BJ)": 6.6, "rev-vdW-DF2": 7.8, "RPBE": null, "ωB97M-V": 6.3}, "spread_in_decades": 1.5}, {"celsius": 350, "log10_per_second": {"r²SCAN+rVV10": 7.4, "HSE06-D3(BJ)": 7.6, "rev-vdW-DF2": 8.6, "RPBE": null, "ωB97M-V": 7.4}, "spread_in_decades": 1.2}]}]}, "notes": ["Where two minima follow each other on the path, the saddle between them wasn't located. They can differ in conformation or in bonding.", "The bond Ti109–F97 is already made at the path's start, so the reagent is chemically bound there, and any barrier to that bond's forming is unknown."], "states": {"about": "All of these are r²SCAN+rVV10's, unless a key names another method. An atom's number is its place in the cell, and a bonded neighbour is any atom within about 1.3 times the sum of the covalent radii, which at a saddle can be a mere contact. Energies count from the surface before the step, with any arriving gas far away. An imaginary wavenumber is from DFT's curvature along a direction that the optimiser's model gave, so its size is a lower limit. A slab's gap and edges are those of the whole thin slab at its k-points, surface states and underside included, so they aren't the material's own. Where a molecule has no bound empty level, its LUMO is a state of its box. The dipole is the whole cell's, and is positive where its positive end is on top.", "in_order": [{"state": "the surface before the step", "is": "a minimum", "lengths_Å": {"F97–La14": 2.36, "F97–La27": 2.41}, "bonded_neighbours_Å": {"La14": "9 F at 2.36 to 2.87", "La27": "F97 2.41, F82 2.43, F84 2.43, F74 2.44, F85 2.45, F86 2.53, F83 2.63, Cl107 2.92, Cl108 3.10", "F97": "La14 2.36, La27 2.41"}, "bader_charges_e": {"La14": 2.4, "La27": 2.35, "F97": -0.79}, "gap_eV": {"r²SCAN+rVV10": 5.87, "HSE06-D3(BJ)": 7.6}, "band_edges_from_the_vacuum_eV": {"r²SCAN+rVV10": {"highest_filled": -8.33, "lowest_empty": -2.46}, "HSE06-D3(BJ)": {"highest_filled": -8.98, "lowest_empty": -1.37}}, "dipole_e_Å": -0.29}, {"state": "the arriving gas", "is": "a molecule of TiCl₄", "lengths_Å": {"Ti109–Cl113": 2.17}, "bonded_neighbours_Å": {"Ti109": "Cl110 2.17, Cl113 2.17, Cl112 2.17, Cl111 2.17", "Cl113": "Ti109 2.17"}, "bader_charges_e": {"Ti109": 2.03, "Cl113": -0.51}, "homo_lumo_gap_eV": {"r²SCAN+rVV10": 4.07, "HSE06-D3(BJ)": 5.11}}, {"state": "the adsorbed complex", "is": "a minimum off the path, the lowest that was found with the gas whole, which may lie at another site", "energy_eV": -1.26, "lengths_Å": {"Ti109–Cl113": 2.2, "Ti109–F91": 1.99, "Cl110–La14": 3.15}, "bonded_neighbours_Å": {"La14": "9 F at 2.39 to 2.79, Cl110 3.15", "F91": "Ti109 1.99, La7 2.56, La14 2.59", "Ti109": "F91 1.99, Cl112 2.19, Cl113 2.20, Cl110 2.28, Cl111 2.28", "Cl110": "Ti109 2.28, La14 3.15", "Cl113": "Ti109 2.20, La16 3.22"}, "bader_charges_e": {"La14": 2.39, "F91": -0.78, "Ti109": 2.12, "Cl110": -0.57, "Cl113": -0.51, "sum over the atoms from the gas": 0.0}, "gap_eV": {"r²SCAN+rVV10": 3.32, "HSE06-D3(BJ)": 4.39}, "dipole_e_Å": -0.51, "other_bonds_since_the_reactants": "La7–Cl111, La14–Cl110, La16–Cl113 and F91–Ti109 formed"}, {"state": "the path's start", "is": "a minimum", "energy_eV": -1.01, "lengths_Å": {"Cl113–La27": 3.51, "Ti109–F97": 2.04, "Ti109–Cl113": 2.22, "F97–La14": 2.61, "F97–La27": 2.63}, "other_bonds_since_the_reactants": "La3–F93, La7–F90, La14–Cl112, La15–Cl110 and La27–F96 formed, and La3–F33, La7–F96 and La22–F94 parted"}, {"state": "intermediate 1", "is": "a minimum", "energy_eV": -0.95, "lengths_Å": {"Cl113–La27": 2.94, "Ti109–F97": 1.81, "Ti109–Cl113": 2.82, "F97–La14": 2.55, "F97–La27": 5.35}, "other_bonds_since_the_reactants": "La7–F90, La14–Cl113, La15–Cl113, La22–F82 and La27–F96 formed, and La3–F33, La5–F82, La7–F96 and La22–F94 parted"}, {"state": "the saddle", "is": "a saddle", "energy_eV": -0.94, "lengths_Å": {"Cl113–La27": 2.94, "Ti109–F97": 1.79, "Ti109–Cl113": 3.15, "F97–La14": 2.58, "F97–La27": 5.42}, "angles_deg": {"Ti109–Cl113–La27": 158, "F97–La27–Cl113": 25, "Cl113–Ti109–F97": 70, "La14–F97–Ti109": 141, "La27–F97–Ti109": 99}, "imaginary_wavenumber_per_cm": 18, "bonded_neighbours_Å": {"La14": "9 F at 2.37 to 2.78, Cl113 3.12", "La27": "F84 2.40, F82 2.40, F74 2.42, F86 2.45, F85 2.47, F96 2.55, F83 3.05, Cl113 2.94, Cl107 3.07, Cl108 3.13", "F97": "Ti109 1.79, La14 2.58", "Ti109": "F97 1.79, Cl111 2.17, Cl112 2.17, Cl110 2.18", "Cl113": "La27 2.94, La14 3.12, La15 3.16"}, "bader_charges_e": {"La14": 2.38, "La27": 2.33, "F97": -0.66, "Ti109": 2.13, "Cl113": -0.74}, "gap_eV": {"r²SCAN+rVV10": 3.45, "HSE06-D3(BJ)": 4.53}, "dipole_e_Å": -0.32, "other_bonds_since_the_reactants": "La7–F90, La15–Cl113, La22–F82 and La27–F96 formed, and La5–F82, La7–F96 and La22–F94 parted"}, {"state": "the path's end", "is": "a minimum", "energy_eV": -1.64, "lengths_Å": {"Cl113–La27": 2.87, "Ti109–F97": 1.79, "Ti109–Cl113": 4.59, "F97–La14": 2.6, "F97–La27": 5.47}, "bonded_neighbours_Å": {"La14": "9 F at 2.36 to 2.87, Cl113 3.09", "La27": "F84 2.40, F82 2.41, F74 2.43, F86 2.46, F85 2.48, F96 2.55, Cl113 2.87, Cl108 3.09, Cl107 3.09", "F97": "Ti109 1.79, La14 2.60", "Ti109": "F97 1.79, F95 2.01, Cl111 2.19, Cl112 2.23, Cl110 2.27", "Cl113": "La27 2.87, La15 3.08, La14 3.09"}, "bader_charges_e": {"La14": 2.38, "La27": 2.32, "F97": -0.65, "Ti109": 2.21, "Cl113": -0.73}, "gap_eV": {"r²SCAN+rVV10": 3.25, "HSE06-D3(BJ)": 4.32}, "dipole_e_Å": -0.53, "other_bonds_since_the_reactants": "La3–F93, La3–Cl110, La7–F90, La14–Cl113, La15–Cl113, La22–F82, La22–Cl112, La27–F96 and 1 more formed, and La3–F33, La5–F82, La7–F96, La15–F36 and La22–F94 parted"}, {"state": "the surface after the step", "is": "a minimum", "lengths_Å": {"Cl113–La27": 2.91}, "bonded_neighbours_Å": {"La14": "8 F at 2.35 to 2.81, Cl113 3.04", "La27": "F82 2.40, F84 2.41, F74 2.43, F86 2.45, F85 2.48, F96 2.57, Cl113 2.91, Cl107 3.06, Cl108 3.12", "Cl113": "La27 2.91, La14 3.04, La15 3.13"}, "bader_charges_e": {"La14": 2.37, "La27": 2.33, "Cl113": -0.74}, "gap_eV": {"r²SCAN+rVV10": 5.67, "HSE06-D3(BJ)": 7.39}, "band_edges_from_the_vacuum_eV": {"r²SCAN+rVV10": {"highest_filled": -8.3, "lowest_empty": -2.64}, "HSE06-D3(BJ)": {"highest_filled": -8.94, "lowest_empty": -1.54}}, "dipole_e_Å": -0.42, "other_bonds_since_the_reactants": "La14–Cl113, La15–Cl113, La22–F82 and La27–F96 formed, and La5–F82, La7–F96, La15–F36 and La22–F94 parted"}, {"state": "the leaving gas", "is": "a molecule of TiCl₃F", "lengths_Å": {"Ti109–F97": 1.74}, "bonded_neighbours_Å": {"F97": "Ti109 1.74", "Ti109": "F97 1.74, Cl110 2.18, Cl111 2.18, Cl112 2.18"}, "bader_charges_e": {"F97": -0.59, "Ti109": 2.13}, "homo_lumo_gap_eV": {"r²SCAN+rVV10": 4.17, "HSE06-D3(BJ)": 5.21}}]}, "structures": {"about": "Positions in Å of the reacting groups and the atoms that hold them, with the vacuum along +z. The minima and saddles are r²SCAN+rVV10's. The slab is periodic in its plane, so two bonded atoms may be printed a cell apart.", "the path's start": "La3 -2.02 -1.20 14.52; La14 2.21 -1.17 14.53; La15 -0.12 2.33 14.47; La22 -0.07 -4.62 14.45; La27 4.17 2.44 14.54; F95 -0.49 -2.65 15.68; F97 2.46 1.01 15.93; Ti109 2.06 0.99 17.93; Cl110 0.20 2.14 17.56; Cl111 1.85 0.80 20.10; Cl112 1.83 -1.24 17.59; Cl113 3.83 2.32 18.03", "the saddle": "La3 -2.05 -1.24 14.53; La14 2.22 -1.18 14.51; La15 -0.07 2.28 14.49; La22 -0.09 -4.63 14.44; La27 4.22 2.49 14.48; F95 -0.61 -2.72 15.74; F97 1.67 -1.58 16.99; Ti109 1.10 -0.71 18.45; Cl110 -0.62 0.60 18.17; Cl111 2.67 0.17 19.66; Cl112 0.32 -2.33 19.65; Cl113 2.29 1.33 16.36", "the path's end": "La3 -2.11 -1.16 14.56; La14 2.20 -1.16 14.52; La15 -0.05 2.28 14.49; La22 -0.05 -4.71 14.43; La27 4.21 2.48 14.48; F95 -0.39 -2.70 15.83; F97 1.56 -1.58 17.01; Ti109 0.17 -2.43 17.74; Cl110 -1.81 -1.32 17.78; Cl111 0.65 -2.09 19.85; Cl112 0.55 -4.63 17.70; Cl113 2.27 1.38 16.29"}, "notes_on_the_results": {"doubts": ["By the path's start, La3–F33 and La22–F94 parted too. The equation doesn't show that, and the energies include it."]}, "run_times": ["search for low forms with the learned potential PET-MAD and D3(BJ), 3 runs (108 atoms): 1,321 to 1,923 s each on 16 vCPUs (AMD EPYC).", "r²SCAN+rVV10 relaxation, with the learned potential PET-MAD choosing the steps, 14 runs (108 to 113 atoms): 36 to 136 s each on 16 vCPUs (AMD EPYC, Intel Xeon).", "r²SCAN+rVV10 single point, with a search for lower electronic states, 18 runs (108 to 113 atoms): 63 to 264 s each on 16 vCPUs (AMD EPYC, AMD EPYC 9755, Intel Xeon, Intel Xeon 6975P-C).", "search for a molecule's low forms with the learned potential OrbMol-v2, 2 runs (5 atoms): 14 to 16 s each on 8 vCPUs (AMD EPYC).", "search for the step's paths with the learned potential PET-MAD and D3(BJ) (113 atoms): 7,274 s on 16 vCPUs (Intel Xeon).", "r²SCAN+rVV10 relaxation of a molecule in the DFT code, with the learned potential PET-MAD choosing the steps, 3 runs (5 atoms): 20 to 36 s each on 8 vCPUs (AMD EPYC, Intel Xeon).", "r²SCAN+rVV10 single point of a molecule in the DFT code, with a search for lower electronic states, 5 runs (5 atoms): 30 to 44 s each on 8 vCPUs (AMD EPYC, Intel Xeon).", "r²SCAN+rVV10 search for saddles and their ends in the DFT code, with the learned potential PET-MAD choosing the steps (113 atoms): 7,289 s on 16 vCPUs (Intel Xeon).", "rev-vdW-DF2 single point of a molecule in the DFT code, with a search for lower electronic states, 4 runs (5 atoms): 15 to 27 s each on 8 vCPUs (AMD EPYC).", "RPBE single point of a molecule in the DFT code, with a search for lower electronic states, 4 runs (5 atoms): 8 to 14 s each on 8 vCPUs (AMD EPYC).", "HSE06-D3(BJ) single point of a molecule in the DFT code, with a search for lower electronic states, 2 runs (5 atoms): 21 to 23 s each on 8 vCPUs (AMD EPYC).", "ωB97M-V single point of a molecule in the DFT code, with a search for lower electronic states, 2 runs (5 atoms): 53 to 58 s each on 8 vCPUs (AMD EPYC).", "rev-vdW-DF2 single point, with a search for lower electronic states, 4 runs (108 atoms): 46 to 99 s each on 16 vCPUs (AMD EPYC, Intel Xeon).", "RPBE single point, with a search for lower electronic states, 4 runs (108 atoms): 44 to 58 s each on 16 vCPUs (AMD EPYC, Intel Xeon).", "HSE06-D3(BJ) single point, with a search for lower electronic states, 2 runs (108 atoms): 15 to 19 s each on one H100.", "ωB97M-V single point, with a search for lower electronic states (108 atoms): 37 s on one H100.", "rev-vdW-DF2 single points on 4 structures in the DFT code, with a search for lower electronic states (113 atoms): 245 s on 16 vCPUs (AMD EPYC).", "RPBE single points on 4 structures in the DFT code, with a search for lower electronic states (113 atoms): 220 s on 16 vCPUs (AMD EPYC).", "HSE06-D3(BJ) single points on 4 structures in the DFT code, with a search for lower electronic states (113 atoms): 68 s on one H100.", "ωB97M-V single points on 4 structures in the DFT code, with a search for lower electronic states (113 atoms): 138 s on one H100.", "r²SCAN+rVV10 force constants by finite differences in the DFT code, 5 runs (108 to 113 atoms): 253 to 1,142 s each on 16 vCPUs (Intel Xeon, Intel Xeon 6975P-C).", "r²SCAN+rVV10 force constants by finite differences in the DFT code, 2 runs (5 atoms): 84 to 97 s each on 8 vCPUs (AMD EPYC).", "search for bound states with the learned potential PET-MAD and D3(BJ) (113 atoms): 326 s on 16 vCPUs (AMD EPYC).", "ωB97M-V single point, with a search for lower electronic states, 3 runs (108 atoms): 36 to 40 s each on one H200.", "HSE06-D3(BJ) single point, with a search for lower electronic states, 2 runs (108 atoms): 14 to 15 s each on one H200.", "r²SCAN+rVV10 relaxation of a molecule in the DFT code, with the learned potential OrbMol-v2 choosing the steps, 2 runs (5 atoms): 15 to 17 s each on 16 vCPUs (AMD EPYC).", "HSE06-D3(BJ) single point of a molecule in the DFT code, with a search for lower electronic states (5 atoms): 10 s on one H100.", "ωB97M-V single point of a molecule in the DFT code, with a search for lower electronic states, 2 runs (5 atoms): 13 to 16 s each on one H200.", "HSE06-D3(BJ) single point of a molecule in the DFT code, with a search for lower electronic states (5 atoms): 14 s on one H200."]}